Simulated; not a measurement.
{"material": "amorphous Y₀.₆Be₀.₄O₁.₃ on GaN", "family": "amorphous insulators on GaN and silicon carbide", "design": {"channel": "GaN", "host": "Y", "guest": "Be", "share": 0.4, "nitrogen": 0}, "what": "one periodic stack of amorphous Y₀.₆Be₀.₄O₁.₃ and GaN(0001), with two interfaces", "formula": "Be20Ga120Y30H18N120O74", "method": "Quenched from the melt with the learned potential PET-MAD, and partly relaxed in r²SCAN with the channel's inner planes held. The barriers use this stack's line-up, HSE06 edges for the channel, and dielectric-dependent PBE0 edges for the vibrating glass. The channel is two mirrored halves, whose backs are capped with hydrogen and face each other across a gap.", "check_against_measurements": {"summary": "Barriers for holes were compared with 18 photoemission values from three groups, mostly of simple oxides on GaN. A change of insulator within one group's values was 0.63 eV off, against 1.03 eV for predicting no change, but among the metal oxides alone it was hardly better than predicting no change. Barriers for electrons failed the same check (1.6 eV off, no better than no change), and oxynitrides, the interface's own dipole and the other properties are unchecked.", "properties": {"barrier for holes": {"bar": "missed, with an error in a change of 0.63 eV, where 0.5 was allowed and predicting no change gives 1.03", "least_change_taken_as_resolved": "0.65 eV"}}, "failed": {"barrier for electrons": "an error in a change of 1.63 eV, against a bar of 0.50 and 1.60 for predicting no change"}}, "known_limit": "Against 12 measured cases on GaN and SiC, ten of this method's conduction edges were within about 0.8 eV, as often high as low. MgO's was about 3 eV too low, and that of an oxide of Al and Ti 1.5 eV too high. So a change in the barrier for electrons between insulators was no better than predicting none.", "caveats": ["By our own rule, a cell is partly crystallised if its cations' strongest Bragg peak is over half a perfect crystal's. Glassy ones have 0.15 to 0.4 of it, and some lie between.", "The hybrid's gaps of these glasses can miss those of real films by about 2 eV either way. Silica's is 9.9 eV against a measured 8.9 (Afanas'ev and Stesmans, 2000), and MgO's barriers on GaN are 2.3 eV for holes and 0.1 for electrons, against a measured 1.2 and 2.8 (Supardan and colleagues, 2019)."], "quench_ps": 13.8, "partly_crystallised": false, "strongest_bragg_peak_of_the_cations": 0.211, "barriers_ev": {"electrons": 1.884, "holes": 1.305}, "r2scan_gap_at_one_k_point_ev": 2.378, "largest_force_left_ev_angstrom": 0.088, "structure_from_learned_potential": {"lattice_angstrom": [[9.567, 5.524, 0.0], [-9.567, 5.524, 0.0], [0.0, 0.0, 44.988]], "sites_fractional": [["Ga", 0.0104, 0.5073, 0.622], ["Ga", 0.1692, 0.8347, 0.6217], ["Ga", 0.0107, 0.0083, 0.6276], ["Ga", 0.169, 0.337, 0.6221], ["Ga", 0.3355, 0.6726, 0.6259], ["Ga", 0.3315, 0.1647, 0.6209], ["Ga", 0.4986, 0.5039, 0.624], ["Ga", 0.664, 0.8437, 0.6257], ["Ga", 0.4958, 0.0017, 0.6212], ["Ga", 0.6639, 0.3325, 0.6223], ["Ga", 0.8371, 0.6819, 0.6229], ["Ga", 0.8432, 0.1834, 0.6256], ["N", 0.1724, 0.6706, 0.6079], ["N", 0.3323, 0.0013, 0.6067], ["N", 0.1671, 0.1693, 0.6089], ["N", 0.3348, 0.5067, 0.6098], ["N", 0.4993, 0.836, 0.6088], ["N", 0.4994, 0.3366, 0.609], ["N", 0.6667, 0.6749, 0.6105], ["N", 0.8396, 0.0087, 0.6134], ["N", 0.6693, 0.1685, 0.6095], ["N", 0.8358, 0.5073, 0.612], ["N", 0.004, 0.8418, 0.6093], ["N", 0.0041, 0.3403, 0.6076], ["Ga", 0.1683, 0.6671, 0.5654], ["Ga", 0.3332, 0.9998, 0.5645], ["Ga", 0.1656, 0.1663, 0.5658], ["Ga", 0.3336, 0.5016, 0.5663], ["Ga", 0.4995, 0.8327, 0.566], ["Ga", 0.4995, 0.3338, 0.5657], ["Ga", 0.6663, 0.6681, 0.5665], ["Ga", 0.8346, 0.0013, 0.5679], ["Ga", 0.6675, 0.1664, 0.5659], ["Ga", 0.8341, 0.5014, 0.5665], ["Ga", 0.0011, 0.8354, 0.566], ["Ga", 0.0, 0.3336, 0.5653], ["N", 0.0, 0.5, 0.5517], ["N", 0.1667, 0.8333, 0.5517], ["N", 0.0, 0.0, 0.5517], ["N", 0.1667, 0.3333, 0.5517], ["N", 0.3333, 0.6667, 0.5517], ["N", 0.3333, 0.1667, 0.5517], ["N", 0.5, 0.5, 0.5517], ["N", 0.6667, 0.8333, 0.5517], ["N", 0.5, 0.0, 0.5517], ["N", 0.6667, 0.3333, 0.5517], ["N", 0.8333, 0.6667, 0.5517], ["N", 0.8333, 0.1667, 0.5517], ["Ga", 0.0, 0.5, 0.5082], ["Ga", 0.1667, 0.8333, 0.5082], ["Ga", 0.0, 0.0, 0.5082], ["Ga", 0.1667, 0.3333, 0.5082], ["Ga", 0.3333, 0.6667, 0.5082], ["Ga", 0.3333, 0.1667, 0.5082], ["Ga", 0.5, 0.5, 0.5082], ["Ga", 0.6667, 0.8333, 0.5082], ["Ga", 0.5, 0.0, 0.5082], ["Ga", 0.6667, 0.3333, 0.5082], ["Ga", 0.8333, 0.6667, 0.5082], ["Ga", 0.8333, 0.1667, 0.5082], ["N", 0.1667, 0.6667, 0.494], ["N", 0.3333, 1.0, 0.494], ["N", 0.1667, 0.1667, 0.494], ["N", 0.3333, 0.5, 0.494], ["N", 0.5, 0.8333, 0.494], ["N", 0.5, 0.3333, 0.494], ["N", 0.6667, 0.6667, 0.494], ["N", 0.8333, 1.0, 0.494], ["N", 0.6667, 0.1667, 0.494], ["N", 0.8333, 0.5, 0.494], ["N", 0.0, 0.8333, 0.494], ["N", 1.0, 0.3333, 0.494], ["Ga", 0.1667, 0.6667, 0.4505], ["Ga", 0.3333, 1.0, 0.4505], ["Ga", 0.1667, 0.1667, 0.4505], ["Ga", 0.3333, 0.5, 0.4505], ["Ga", 0.5, 0.8333, 0.4505], ["Ga", 0.5, 0.3333, 0.4505], ["Ga", 0.6667, 0.6667, 0.4505], ["Ga", 0.8333, 1.0, 0.4505], ["Ga", 0.6667, 0.1667, 0.4505], ["Ga", 0.8333, 0.5, 0.4505], ["Ga", 0.0, 0.8333, 0.4505], ["Ga", 1.0, 0.3333, 0.4505], ["N", 0.0, 0.5, 0.4362], ["N", 0.1667, 0.8333, 0.4362], ["N", 0.0, 0.0, 0.4362], ["N", 0.1667, 0.3333, 0.4362], ["N", 0.3333, 0.6667, 0.4362], ["N", 0.3333, 0.1667, 0.4362], ["N", 0.5, 0.5, 0.4362], ["N", 0.6667, 0.8333, 0.4362], ["N", 0.5, 0.0, 0.4362], ["N", 0.6667, 0.3333, 0.4362], ["N", 0.8333, 0.6667, 0.4362], ["N", 0.8333, 0.1667, 0.4362], ["Ga", 0.0, 0.5, 0.3927], ["Ga", 0.1667, 0.8333, 0.3927], ["Ga", 0.0, 0.0, 0.3927], ["Ga", 0.1667, 0.3333, 0.3927], ["Ga", 0.3333, 0.6667, 0.3927], ["Ga", 0.3333, 0.1667, 0.3927], ["Ga", 0.5, 0.5, 0.3927], ["Ga", 0.6667, 0.8333, 0.3927], ["Ga", 0.5, 0.0, 0.3927], ["Ga", 0.6667, 0.3333, 0.3927], ["Ga", 0.8333, 0.6667, 0.3927], ["Ga", 0.8333, 0.1667, 0.3927], ["N", 0.1667, 0.6667, 0.3785], ["N", 0.3333, 1.0, 0.3785], ["N", 0.1667, 0.1667, 0.3785], ["N", 0.3333, 0.5, 0.3785], ["N", 0.5, 0.8333, 0.3785], ["N", 0.5, 0.3333, 0.3785], ["N", 0.6667, 0.6667, 0.3785], ["N", 0.8333, 1.0, 0.3785], ["N", 0.6667, 0.1667, 0.3785], ["N", 0.8333, 0.5, 0.3785], ["N", 0.0, 0.8333, 0.3785], ["N", 1.0, 0.3333, 0.3785], ["H", 0.3333, 1.0, 0.3558], ["H", 0.1667, 0.1667, 0.3558], ["H", 0.3333, 0.5, 0.3558], ["H", 0.5, 0.8333, 0.3558], ["H", 0.6667, 0.6667, 0.3558], ["H", 0.6667, 0.1667, 0.3558], ["H", 0.8333, 0.5, 0.3558], ["H", 0.0, 0.8333, 0.3558], ["H", 1.0, 0.3333, 0.3558], ["Ga", 0.0091, 0.494, 0.0016], ["Ga", 0.1664, 0.825, 0.9999], ["Ga", 0.0023, 0.999, 0.9985], ["Ga", 0.1713, 0.3339, 0.9978], ["Ga", 0.3387, 0.6655, 0.9997], ["Ga", 0.3387, 0.1676, 0.9999], ["Ga", 0.5066, 0.4992, 0.0021], ["Ga", 0.6672, 0.8264, 0.0006], ["Ga", 0.497, 0.9937, 0.999], ["Ga", 0.6736, 0.3396, 0.9976], ["Ga", 0.8398, 0.667, 0.0014], ["Ga", 0.8311, 0.1645, 0.0005], ["N", 0.1722, 0.6637, 0.0151], ["N", 0.3305, 0.9966, 0.0134], ["N", 0.1701, 0.1669, 0.0127], ["N", 0.3375, 0.4989, 0.0138], ["N", 0.5024, 0.8317, 0.0144], ["N", 0.5052, 0.3316, 0.0145], ["N", 0.6715, 0.6641, 0.0157], ["N", 0.8347, 0.9975, 0.0136], ["N", 0.6623, 0.1659, 0.0129], ["N", 0.8421, 0.4988, 0.0143], ["N", 0.0057, 0.8355, 0.0139], ["N", 0.003, 0.326, 0.0146], ["Ga", 0.1676, 0.6665, 0.058], ["Ga", 0.3329, 0.9996, 0.0572], ["Ga", 0.167, 0.167, 0.0568], ["Ga", 0.3334, 0.4998, 0.0574], ["Ga", 0.5001, 0.8332, 0.0576], ["Ga", 0.5012, 0.3328, 0.0578], ["Ga", 0.6674, 0.6667, 0.0584], ["Ga", 0.8337, 0.9997, 0.0573], ["Ga", 0.6655, 0.1668, 0.0569], ["Ga", 0.834, 0.4993, 0.0576], ["Ga", 0.0012, 0.8342, 0.0575], ["Ga", 0.0007, 0.3321, 0.0578], ["N", 0.0, 0.5, 0.072], ["N", 0.1667, 0.8333, 0.072], ["N", 0.0, 0.0, 0.072], ["N", 0.1667, 0.3333, 0.072], ["N", 0.3333, 0.6667, 0.072], ["N", 0.3333, 0.1667, 0.072], ["N", 0.5, 0.5, 0.072], ["N", 0.6667, 0.8333, 0.072], ["N", 0.5, 0.0, 0.072], ["N", 0.6667, 0.3333, 0.072], ["N", 0.8333, 0.6667, 0.072], ["N", 0.8333, 0.1667, 0.072], ["Ga", 0.0, 0.5, 0.1155], ["Ga", 0.1667, 0.8333, 0.1155], ["Ga", 0.0, 0.0, 0.1155], ["Ga", 0.1667, 0.3333, 0.1155], ["Ga", 0.3333, 0.6667, 0.1155], ["Ga", 0.3333, 0.1667, 0.1155], ["Ga", 0.5, 0.5, 0.1155], ["Ga", 0.6667, 0.8333, 0.1155], ["Ga", 0.5, 0.0, 0.1155], ["Ga", 0.6667, 0.3333, 0.1155], ["Ga", 0.8333, 0.6667, 0.1155], ["Ga", 0.8333, 0.1667, 0.1155], ["N", 0.1667, 0.6667, 0.1297], ["N", 0.3333, 1.0, 0.1297], ["N", 0.1667, 0.1667, 0.1297], ["N", 0.3333, 0.5, 0.1297], ["N", 0.5, 0.8333, 0.1297], ["N", 0.5, 0.3333, 0.1297], ["N", 0.6667, 0.6667, 0.1297], ["N", 0.8333, 1.0, 0.1297], ["N", 0.6667, 0.1667, 0.1297], ["N", 0.8333, 0.5, 0.1297], ["N", 0.0, 0.8333, 0.1297], ["N", 1.0, 0.3333, 0.1297], ["Ga", 0.1667, 0.6667, 0.1732], ["Ga", 0.3333, 1.0, 0.1732], ["Ga", 0.1667, 0.1667, 0.1732], ["Ga", 0.3333, 0.5, 0.1732], ["Ga", 0.5, 0.8333, 0.1732], ["Ga", 0.5, 0.3333, 0.1732], ["Ga", 0.6667, 0.6667, 0.1732], ["Ga", 0.8333, 1.0, 0.1732], ["Ga", 0.6667, 0.1667, 0.1732], ["Ga", 0.8333, 0.5, 0.1732], ["Ga", 0.0, 0.8333, 0.1732], ["Ga", 1.0, 0.3333, 0.1732], ["N", 0.0, 0.5, 0.1874], ["N", 0.1667, 0.8333, 0.1874], ["N", 0.0, 0.0, 0.1874], ["N", 0.1667, 0.3333, 0.1874], ["N", 0.3333, 0.6667, 0.1874], ["N", 0.3333, 0.1667, 0.1874], ["N", 0.5, 0.5, 0.1874], ["N", 0.6667, 0.8333, 0.1874], ["N", 0.5, 0.0, 0.1874], ["N", 0.6667, 0.3333, 0.1874], ["N", 0.8333, 0.6667, 0.1874], ["N", 0.8333, 0.1667, 0.1874], ["Ga", 0.0, 0.5, 0.2309], ["Ga", 0.1667, 0.8333, 0.2309], ["Ga", 0.0, 0.0, 0.2309], ["Ga", 0.1667, 0.3333, 0.2309], ["Ga", 0.3333, 0.6667, 0.2309], ["Ga", 0.3333, 0.1667, 0.2309], ["Ga", 0.5, 0.5, 0.2309], ["Ga", 0.6667, 0.8333, 0.2309], ["Ga", 0.5, 0.0, 0.2309], ["Ga", 0.6667, 0.3333, 0.2309], ["Ga", 0.8333, 0.6667, 0.2309], ["Ga", 0.8333, 0.1667, 0.2309], ["N", 0.1667, 0.6667, 0.2451], ["N", 0.3333, 1.0, 0.2451], ["N", 0.1667, 0.1667, 0.2451], ["N", 0.3333, 0.5, 0.2451], ["N", 0.5, 0.8333, 0.2451], ["N", 0.5, 0.3333, 0.2451], ["N", 0.6667, 0.6667, 0.2451], ["N", 0.8333, 1.0, 0.2451], ["N", 0.6667, 0.1667, 0.2451], ["N", 0.8333, 0.5, 0.2451], ["N", 0.0, 0.8333, 0.2451], ["N", 1.0, 0.3333, 0.2451], ["H", 0.3333, 1.0, 0.2678], ["H", 0.1667, 0.1667, 0.2678], ["H", 0.3333, 0.5, 0.2678], ["H", 0.5, 0.8333, 0.2678], ["H", 0.6667, 0.6667, 0.2678], ["H", 0.6667, 0.1667, 0.2678], ["H", 0.8333, 0.5, 0.2678], ["H", 0.0, 0.8333, 0.2678], ["H", 1.0, 0.3333, 0.2678], ["Y", 0.3712, 0.9601, 0.7423], ["O", 0.0564, 0.7926, 0.7851], ["O", 0.9773, 0.5816, 0.9184], ["O", 0.9191, 0.9296, 0.8456], ["Y", 0.9604, 0.3219, 0.7487], ["O", 0.3161, 0.6841, 0.8339], ["O", 0.3844, 0.347, 0.9126], ["O", 0.8126, 0.1664, 0.9601], ["O", 0.2088, 0.0016, 0.9101], ["O", 0.9015, 0.9125, 0.9012], ["Y", 0.0787, 0.5642, 0.8763], ["Be", 0.0511, 0.5944, 0.7333], ["O", 0.17, 0.0004, 0.8266], ["O", 0.2746, 0.33, 0.8177], ["Y", 0.8397, 0.3338, 0.9297], ["O", 0.2393, 0.527, 0.9074], ["Be", 0.1861, 0.6911, 0.6771], ["O", 0.3583, 0.7663, 0.7649], ["Be", 0.4792, 0.8513, 0.6764], ["O", 0.8797, 0.1882, 0.9013], ["O", 0.1879, 0.8254, 0.6618], ["O", 0.2557, 0.4285, 0.7573], ["O", 0.4899, 0.6123, 0.8752], ["Be", 0.608, 0.6773, 0.7678], ["O", 0.4867, 0.3398, 0.8516], ["Be", 0.4333, 0.3512, 0.9449], ["O", 0.0234, 0.5878, 0.8211], ["O", 0.5798, 0.0226, 0.7741], ["O", 0.8524, 0.411, 0.8695], ["O", 0.6965, 0.386, 0.9567], ["Y", 0.8422, 0.5139, 0.6816], ["O", 0.8026, 0.1401, 0.7245], ["Be", 0.0653, 0.6523, 0.7894], ["O", 0.7181, 0.8472, 0.7775], ["Y", 0.6804, 0.1026, 0.8683], ["Y", 0.8852, 0.3502, 0.823], ["O", 0.2567, 0.9989, 0.7067], ["O", 0.8972, 0.4826, 0.7256], ["O", 0.6305, 0.1768, 0.8249], ["Be", 0.1626, 0.9744, 0.7916], ["O", 0.8578, 0.8394, 0.7141], ["O", 0.8482, 0.7112, 0.6652], ["O", 0.6065, 0.8931, 0.8466], ["Be", 0.2053, 0.4978, 0.9432], ["O", 0.7741, 0.3031, 0.7782], ["O", 0.5019, 0.9083, 0.7103], ["Y", 0.1681, 0.1668, 0.928], ["O", 0.7505, 0.6202, 0.8456], ["O", 0.316, 0.0554, 0.7792], ["O", 0.0975, 0.3901, 0.8555], ["Be", 0.6535, 0.1613, 0.7908], ["O", 0.6302, 0.2252, 0.9034], ["Be", 0.167, 0.3095, 0.6945], ["O", 0.3302, 0.6596, 0.9573], ["O", 0.617, 0.8661, 0.9043], ["Y", 0.6698, 0.4379, 0.8809], ["O", 0.8435, 0.6681, 0.961], ["Y", 0.2285, 0.4974, 0.802], ["Y", 0.2817, 0.2458, 0.7628], ["Be", 0.9872, 0.0059, 0.8752], ["O", 0.8753, 0.1618, 0.8448], ["O", 0.0943, 0.1675, 0.8774], ["Y", 0.5029, 0.8242, 0.8032], ["O", 0.1969, 0.3559, 0.9565], ["Y", 0.797, 0.9901, 0.9346], ["Y", 0.992, 0.7752, 0.8352], ["Y", 0.6442, 0.6756, 0.6922], ["O", 0.0408, 0.9972, 0.669], ["O", 0.3386, 0.7005, 0.6677], ["O", 0.6956, 0.5948, 0.9138], ["O", 0.32, 0.127, 0.6612], ["Be", 0.3193, 0.8035, 0.9461], ["O", 0.3602, 0.1976, 0.958], ["Be", 0.1949, 0.0829, 0.6885], ["Y", 0.305, 0.4005, 0.8712], ["Y", 0.0486, 0.141, 0.821], ["O", 0.656, 0.8055, 0.9603], ["O", 0.8645, 0.2549, 0.6643], ["O", 0.1365, 0.3228, 0.6615], ["Y", 0.5119, 0.6416, 0.9287], ["O", 0.5499, 0.2106, 0.7218], ["Y", 0.4305, 0.0791, 0.9242], ["Be", 0.9334, 0.8597, 0.6839], ["O", 0.4919, 0.4963, 0.6647], ["Be", 0.7074, 0.5405, 0.9474], ["O", 0.4965, 0.3349, 0.7799], ["O", 0.4871, 0.6212, 0.7941], ["Be", 0.0289, 0.3721, 0.6749], ["O", 0.4708, 0.9896, 0.6622], ["O", 0.0473, 0.4838, 0.9605], ["O", 0.6542, 0.3245, 0.6636], ["Be", 0.2442, 0.9018, 0.8878], ["O", 0.2423, 0.2339, 0.7077], ["Y", 0.47, 0.3111, 0.6894], ["O", 0.0957, 0.3877, 0.7085], ["O", 0.3133, 0.8317, 0.9117], ["Be", 0.9824, 0.2356, 0.8724], ["Be", 0.062, 0.6165, 0.947], ["O", 0.4436, 0.952, 0.9596], ["O", 0.7153, 0.6116, 0.7724], ["Y", 0.3152, 0.616, 0.7305], ["Y", 0.3997, 0.1317, 0.8299], ["O", 0.5508, 0.6861, 0.7339], ["Y", 0.4166, 0.7775, 0.8755], ["O", 0.0709, 0.0468, 0.7768], ["O", 0.6247, 0.8445, 0.6662], ["O", 0.0017, 0.0017, 0.9568], ["Y", 0.9909, 0.7969, 0.9251], ["O", 0.5304, 0.4937, 0.9606], ["O", 0.084, 0.5626, 0.7654], ["O", 0.0451, 0.529, 0.6635], ["O", 0.6622, 0.4972, 0.7087], ["O", 0.0184, 0.2978, 0.7941], ["Y", 0.8968, 0.8302, 0.7611], ["Y", 0.6823, 0.4078, 0.7509], ["Y", 0.6671, 0.9366, 0.7403], ["Y", 0.5614, 0.4945, 0.8136], ["O", 0.399, 0.9959, 0.8685], ["O", 0.1516, 0.7721, 0.9587], ["Y", 0.6617, 0.1442, 0.6905], ["Be", 0.3062, 0.9737, 0.6744], ["O", 0.0983, 0.7806, 0.8752], ["Y", 0.7143, 0.7848, 0.8686], ["O", 0.1684, 0.688, 0.7125]]}, "structure_after_r2scan": {"lattice_angstrom": [[9.567, 5.524, 0.0], [-9.567, 5.524, 0.0], [0.0, 0.0, 44.988]], "sites_fractional": [["Ga", 0.0092, 0.5062, 0.6223], ["Ga", 0.1684, 0.8333, 0.6221], ["Ga", 0.0101, 0.0072, 0.6277], ["Ga", 0.1685, 0.3364, 0.6223], ["Ga", 0.3346, 0.6711, 0.6261], ["Ga", 0.3309, 0.1638, 0.621], ["Ga", 0.498, 0.5024, 0.624], ["Ga", 0.6629, 0.8427, 0.6258], ["Ga", 0.4948, 0.0009, 0.6214], ["Ga", 0.6644, 0.3322, 0.6227], ["Ga", 0.8365, 0.6815, 0.6232], ["Ga", 0.8427, 0.1817, 0.6256], ["N", 0.1717, 0.6696, 0.6081], ["N", 0.3315, 0.0002, 0.6069], ["N", 0.1666, 0.1689, 0.6091], ["N", 0.3345, 0.5059, 0.6099], ["N", 0.4981, 0.8352, 0.6089], ["N", 0.4993, 0.3354, 0.6092], ["N", 0.6662, 0.6741, 0.6106], ["N", 0.8392, 0.0074, 0.6133], ["N", 0.6686, 0.1676, 0.6097], ["N", 0.8355, 0.5072, 0.6119], ["N", 0.004, 0.8411, 0.6095], ["N", 0.0035, 0.3395, 0.6078], ["Ga", 0.1684, 0.6672, 0.5656], ["Ga", 0.3331, 0.9996, 0.5647], ["Ga", 0.1656, 0.1662, 0.566], ["Ga", 0.3333, 0.5015, 0.5664], ["Ga", 0.4993, 0.8326, 0.5661], ["Ga", 0.4997, 0.3338, 0.5658], ["Ga", 0.6662, 0.668, 0.5666], ["Ga", 0.8347, 0.0012, 0.5679], ["Ga", 0.6674, 0.1663, 0.5661], ["Ga", 0.8341, 0.5014, 0.5666], ["Ga", 0.0011, 0.8354, 0.5662], ["Ga", 0.0001, 0.3337, 0.5654], ["N", 0.0, 0.5, 0.5517], ["N", 0.1667, 0.8333, 0.5517], ["N", 0.0, 0.0, 0.5517], ["N", 0.1667, 0.3333, 0.5517], ["N", 0.3333, 0.6667, 0.5517], ["N", 0.3333, 0.1667, 0.5517], ["N", 0.5, 0.5, 0.5517], ["N", 0.6667, 0.8333, 0.5517], ["N", 0.5, 0.0, 0.5517], ["N", 0.6667, 0.3333, 0.5517], ["N", 0.8333, 0.6667, 0.5517], ["N", 0.8333, 0.1667, 0.5517], ["Ga", 0.0, 0.5, 0.5082], ["Ga", 0.1667, 0.8333, 0.5082], ["Ga", 0.0, 0.0, 0.5082], ["Ga", 0.1667, 0.3333, 0.5082], ["Ga", 0.3333, 0.6667, 0.5082], ["Ga", 0.3333, 0.1667, 0.5082], ["Ga", 0.5, 0.5, 0.5082], ["Ga", 0.6667, 0.8333, 0.5082], ["Ga", 0.5, 0.0, 0.5082], ["Ga", 0.6667, 0.3333, 0.5082], ["Ga", 0.8333, 0.6667, 0.5082], ["Ga", 0.8333, 0.1667, 0.5082], ["N", 0.1667, 0.6667, 0.494], ["N", 0.3333, 1.0, 0.494], ["N", 0.1667, 0.1667, 0.494], ["N", 0.3333, 0.5, 0.494], ["N", 0.5, 0.8333, 0.494], ["N", 0.5, 0.3333, 0.494], ["N", 0.6667, 0.6667, 0.494], ["N", 0.8333, 1.0, 0.494], ["N", 0.6667, 0.1667, 0.494], ["N", 0.8333, 0.5, 0.494], ["N", 0.0, 0.8333, 0.494], ["N", 1.0, 0.3333, 0.494], ["Ga", 0.1667, 0.6667, 0.4505], ["Ga", 0.3333, 1.0, 0.4505], ["Ga", 0.1667, 0.1667, 0.4505], ["Ga", 0.3333, 0.5, 0.4505], ["Ga", 0.5, 0.8333, 0.4505], ["Ga", 0.5, 0.3333, 0.4505], ["Ga", 0.6667, 0.6667, 0.4505], ["Ga", 0.8333, 1.0, 0.4505], ["Ga", 0.6667, 0.1667, 0.4505], ["Ga", 0.8333, 0.5, 0.4505], ["Ga", 0.0, 0.8333, 0.4505], ["Ga", 1.0, 0.3333, 0.4505], ["N", 0.0, 0.5, 0.4362], ["N", 0.1667, 0.8333, 0.4362], ["N", 0.0, 0.0, 0.4362], ["N", 0.1667, 0.3333, 0.4362], ["N", 0.3333, 0.6667, 0.4362], ["N", 0.3333, 0.1667, 0.4362], ["N", 0.5, 0.5, 0.4362], ["N", 0.6667, 0.8333, 0.4362], ["N", 0.5, 0.0, 0.4362], ["N", 0.6667, 0.3333, 0.4362], ["N", 0.8333, 0.6667, 0.4362], ["N", 0.8333, 0.1667, 0.4362], ["Ga", 0.0, 0.5, 0.3927], ["Ga", 0.1667, 0.8333, 0.3927], ["Ga", 0.0, 0.0, 0.3927], ["Ga", 0.1667, 0.3333, 0.3927], ["Ga", 0.3333, 0.6667, 0.3927], ["Ga", 0.3333, 0.1667, 0.3927], ["Ga", 0.5, 0.5, 0.3927], ["Ga", 0.6667, 0.8333, 0.3927], ["Ga", 0.5, 0.0, 0.3927], ["Ga", 0.6667, 0.3333, 0.3927], ["Ga", 0.8333, 0.6667, 0.3927], ["Ga", 0.8333, 0.1667, 0.3927], ["N", 0.1667, 0.6667, 0.3785], ["N", 0.3333, 1.0, 0.3785], ["N", 0.1667, 0.1667, 0.3785], ["N", 0.3333, 0.5, 0.3785], ["N", 0.5, 0.8333, 0.3785], ["N", 0.5, 0.3333, 0.3785], ["N", 0.6667, 0.6667, 0.3785], ["N", 0.8333, 1.0, 0.3785], ["N", 0.6667, 0.1667, 0.3785], ["N", 0.8333, 0.5, 0.3785], ["N", 0.0, 0.8333, 0.3785], ["N", 1.0, 0.3333, 0.3785], ["H", 0.3333, 1.0, 0.3558], ["H", 0.1667, 0.1667, 0.3558], ["H", 0.3333, 0.5, 0.3558], ["H", 0.5, 0.8333, 0.3558], ["H", 0.6667, 0.6667, 0.3558], ["H", 0.6667, 0.1667, 0.3558], ["H", 0.8333, 0.5, 0.3558], ["H", 0.0, 0.8333, 0.3558], ["H", 1.0, 0.3333, 0.3558], ["Ga", 0.0048, 0.492, 0.0018], ["Ga", 0.1616, 0.8222, 0.9999], ["Ga", 0.9977, 0.997, 0.9988], ["Ga", 0.1666, 0.3311, 0.9982], ["Ga", 0.3341, 0.6633, 0.9996], ["Ga", 0.3342, 0.1652, 1.0], ["Ga", 0.5019, 0.4967, 0.002], ["Ga", 0.6626, 0.8243, 0.0008], ["Ga", 0.4919, 0.9911, 0.999], ["Ga", 0.669, 0.3375, 0.9978], ["Ga", 0.8348, 0.6648, 0.0014], ["Ga", 0.8267, 0.1627, 0.0006], ["N", 0.1686, 0.6618, 0.0152], ["N", 0.3261, 0.9945, 0.0135], ["N", 0.1661, 0.1646, 0.013], ["N", 0.3336, 0.497, 0.0139], ["N", 0.4981, 0.8297, 0.0145], ["N", 0.5011, 0.3296, 0.0146], ["N", 0.667, 0.6617, 0.0157], ["N", 0.8304, 0.9956, 0.0136], ["N", 0.6578, 0.1638, 0.013], ["N", 0.8383, 0.4972, 0.0143], ["N", 0.0014, 0.8332, 0.014], ["N", 0.9988, 0.324, 0.0148], ["Ga", 0.1673, 0.6664, 0.0581], ["Ga", 0.3323, 0.9994, 0.0572], ["Ga", 0.1665, 0.1667, 0.0569], ["Ga", 0.333, 0.4997, 0.0574], ["Ga", 0.4996, 0.833, 0.0576], ["Ga", 0.5007, 0.3326, 0.0577], ["Ga", 0.6668, 0.6663, 0.0583], ["Ga", 0.8332, 0.9995, 0.0572], ["Ga", 0.6648, 0.1666, 0.0568], ["Ga", 0.8337, 0.4992, 0.0575], ["Ga", 0.0007, 0.8339, 0.0575], ["Ga", 0.0002, 0.3318, 0.0578], ["N", 0.0, 0.5, 0.072], ["N", 0.1667, 0.8333, 0.072], ["N", 0.0, 0.0, 0.072], ["N", 0.1667, 0.3333, 0.072], ["N", 0.3333, 0.6667, 0.072], ["N", 0.3333, 0.1667, 0.072], ["N", 0.5, 0.5, 0.072], ["N", 0.6667, 0.8333, 0.072], ["N", 0.5, 0.0, 0.072], ["N", 0.6667, 0.3333, 0.072], ["N", 0.8333, 0.6667, 0.072], ["N", 0.8333, 0.1667, 0.072], ["Ga", 0.0, 0.5, 0.1155], ["Ga", 0.1667, 0.8333, 0.1155], ["Ga", 0.0, 0.0, 0.1155], ["Ga", 0.1667, 0.3333, 0.1155], ["Ga", 0.3333, 0.6667, 0.1155], ["Ga", 0.3333, 0.1667, 0.1155], ["Ga", 0.5, 0.5, 0.1155], ["Ga", 0.6667, 0.8333, 0.1155], ["Ga", 0.5, 0.0, 0.1155], ["Ga", 0.6667, 0.3333, 0.1155], ["Ga", 0.8333, 0.6667, 0.1155], ["Ga", 0.8333, 0.1667, 0.1155], ["N", 0.1667, 0.6667, 0.1297], ["N", 0.3333, 1.0, 0.1297], ["N", 0.1667, 0.1667, 0.1297], ["N", 0.3333, 0.5, 0.1297], ["N", 0.5, 0.8333, 0.1297], ["N", 0.5, 0.3333, 0.1297], ["N", 0.6667, 0.6667, 0.1297], ["N", 0.8333, 1.0, 0.1297], ["N", 0.6667, 0.1667, 0.1297], ["N", 0.8333, 0.5, 0.1297], ["N", 0.0, 0.8333, 0.1297], ["N", 1.0, 0.3333, 0.1297], ["Ga", 0.1667, 0.6667, 0.1732], ["Ga", 0.3333, 1.0, 0.1732], ["Ga", 0.1667, 0.1667, 0.1732], ["Ga", 0.3333, 0.5, 0.1732], ["Ga", 0.5, 0.8333, 0.1732], ["Ga", 0.5, 0.3333, 0.1732], ["Ga", 0.6667, 0.6667, 0.1732], ["Ga", 0.8333, 1.0, 0.1732], ["Ga", 0.6667, 0.1667, 0.1732], ["Ga", 0.8333, 0.5, 0.1732], ["Ga", 0.0, 0.8333, 0.1732], ["Ga", 1.0, 0.3333, 0.1732], ["N", 0.0, 0.5, 0.1874], ["N", 0.1667, 0.8333, 0.1874], ["N", 0.0, 0.0, 0.1874], ["N", 0.1667, 0.3333, 0.1874], ["N", 0.3333, 0.6667, 0.1874], ["N", 0.3333, 0.1667, 0.1874], ["N", 0.5, 0.5, 0.1874], ["N", 0.6667, 0.8333, 0.1874], ["N", 0.5, 0.0, 0.1874], ["N", 0.6667, 0.3333, 0.1874], ["N", 0.8333, 0.6667, 0.1874], ["N", 0.8333, 0.1667, 0.1874], ["Ga", 0.0, 0.5, 0.2309], ["Ga", 0.1667, 0.8333, 0.2309], ["Ga", 0.0, 0.0, 0.2309], ["Ga", 0.1667, 0.3333, 0.2309], ["Ga", 0.3333, 0.6667, 0.2309], ["Ga", 0.3333, 0.1667, 0.2309], ["Ga", 0.5, 0.5, 0.2309], ["Ga", 0.6667, 0.8333, 0.2309], ["Ga", 0.5, 0.0, 0.2309], ["Ga", 0.6667, 0.3333, 0.2309], ["Ga", 0.8333, 0.6667, 0.2309], ["Ga", 0.8333, 0.1667, 0.2309], ["N", 0.1667, 0.6667, 0.2451], ["N", 0.3333, 1.0, 0.2451], ["N", 0.1667, 0.1667, 0.2451], ["N", 0.3333, 0.5, 0.2451], ["N", 0.5, 0.8333, 0.2451], ["N", 0.5, 0.3333, 0.2451], ["N", 0.6667, 0.6667, 0.2451], ["N", 0.8333, 1.0, 0.2451], ["N", 0.6667, 0.1667, 0.2451], ["N", 0.8333, 0.5, 0.2451], ["N", 0.0, 0.8333, 0.2451], ["N", 1.0, 0.3333, 0.2451], ["H", 0.3333, 1.0, 0.2678], ["H", 0.1667, 0.1667, 0.2678], ["H", 0.3333, 0.5, 0.2678], ["H", 0.5, 0.8333, 0.2678], ["H", 0.6667, 0.6667, 0.2678], ["H", 0.6667, 0.1667, 0.2678], ["H", 0.8333, 0.5, 0.2678], ["H", 0.0, 0.8333, 0.2678], ["H", 1.0, 0.3333, 0.2678], ["Y", 0.369, 0.9568, 0.7429], ["O", 0.0452, 0.7852, 0.7857], ["O", 0.9627, 0.5737, 0.9188], ["O", 0.9052, 0.9219, 0.8459], ["Y", 0.954, 0.319, 0.7492], ["O", 0.3059, 0.679, 0.8335], ["O", 0.3704, 0.3383, 0.9127], ["O", 0.8038, 0.1623, 0.9604], ["O", 0.1944, 0.9928, 0.9106], ["O", 0.8882, 0.9055, 0.9016], ["Y", 0.0626, 0.5553, 0.8766], ["Be", 0.0469, 0.5928, 0.7344], ["O", 0.1576, 0.9932, 0.8268], ["O", 0.2671, 0.3286, 0.8194], ["Y", 0.8278, 0.3276, 0.9295], ["O", 0.2172, 0.5146, 0.9079], ["Be", 0.1826, 0.6878, 0.6775], ["O", 0.3534, 0.7617, 0.7646], ["Be", 0.4759, 0.8488, 0.6764], ["O", 0.8679, 0.1811, 0.9016], ["O", 0.1855, 0.8231, 0.6622], ["O", 0.248, 0.4213, 0.7574], ["O", 0.4739, 0.6064, 0.8765], ["Be", 0.5992, 0.6711, 0.7683], ["O", 0.4754, 0.3288, 0.8516], ["Be", 0.4208, 0.345, 0.9449], ["O", 0.0076, 0.5798, 0.822], ["O", 0.5726, 0.0175, 0.7735], ["O", 0.8365, 0.3992, 0.87], ["O", 0.6886, 0.3826, 0.957], ["Y", 0.8403, 0.5141, 0.6826], ["O", 0.7979, 0.1373, 0.725], ["Be", 0.054, 0.6456, 0.7905], ["O", 0.7083, 0.841, 0.7778], ["Y", 0.6699, 0.0962, 0.8686], ["Y", 0.875, 0.3418, 0.8234], ["O", 0.2572, 0.9988, 0.7067], ["O", 0.8926, 0.4815, 0.7264], ["O", 0.617, 0.1652, 0.8249], ["Be", 0.1515, 0.9662, 0.7918], ["O", 0.8515, 0.8387, 0.7145], ["O", 0.845, 0.7109, 0.6656], ["O", 0.594, 0.8855, 0.847], ["Be", 0.1911, 0.489, 0.9436], ["O", 0.7644, 0.2973, 0.7787], ["O", 0.4993, 0.9057, 0.7102], ["Y", 0.1553, 0.1596, 0.9278], ["O", 0.7343, 0.6113, 0.8461], ["O", 0.305, 0.0462, 0.7794], ["O", 0.082, 0.3825, 0.8558], ["Be", 0.6433, 0.1549, 0.7908], ["O", 0.6171, 0.2159, 0.904], ["Be", 0.1621, 0.3051, 0.6947], ["O", 0.3204, 0.6536, 0.9575], ["O", 0.6049, 0.8614, 0.9046], ["Y", 0.6552, 0.429, 0.881], ["O", 0.8308, 0.664, 0.9612], ["Y", 0.2214, 0.4925, 0.8019], ["Y", 0.2693, 0.2348, 0.7616], ["Be", 0.9717, 0.9987, 0.8754], ["O", 0.864, 0.1533, 0.8451], ["O", 0.0803, 0.1598, 0.8776], ["Y", 0.4967, 0.8204, 0.8031], ["O", 0.187, 0.3492, 0.957], ["Y", 0.786, 0.9854, 0.9347], ["Y", 0.9777, 0.7682, 0.8356], ["Y", 0.6394, 0.6727, 0.6923], ["O", 0.0383, 0.9966, 0.6693], ["O", 0.3357, 0.6981, 0.6679], ["O", 0.6829, 0.5884, 0.9138], ["O", 0.3182, 0.1255, 0.6612], ["Be", 0.3069, 0.7954, 0.9464], ["O", 0.35, 0.1919, 0.9581], ["Be", 0.1935, 0.0813, 0.6883], ["Y", 0.2896, 0.396, 0.8719], ["Y", 0.0399, 0.1352, 0.8215], ["O", 0.6461, 0.8019, 0.9606], ["O", 0.8633, 0.2496, 0.6645], ["O", 0.1371, 0.3244, 0.6618], ["Y", 0.5019, 0.6391, 0.9292], ["O", 0.5502, 0.2091, 0.7215], ["Y", 0.4171, 0.0704, 0.9242], ["Be", 0.9281, 0.86, 0.6842], ["O", 0.4918, 0.4932, 0.6646], ["Be", 0.6958, 0.5352, 0.9474], ["O", 0.4834, 0.3292, 0.7785], ["O", 0.4777, 0.6159, 0.7943], ["Be", 0.0259, 0.3689, 0.675], ["O", 0.468, 0.9878, 0.6624], ["O", 0.0374, 0.4783, 0.9608], ["O", 0.6553, 0.3243, 0.664], ["Be", 0.2296, 0.893, 0.8884], ["O", 0.2389, 0.2307, 0.7077], ["Y", 0.4689, 0.308, 0.6896], ["O", 0.0889, 0.3816, 0.7087], ["O", 0.2986, 0.8222, 0.912], ["Be", 0.9699, 0.228, 0.8726], ["Be", 0.0493, 0.6095, 0.9471], ["O", 0.4321, 0.9452, 0.9599], ["O", 0.7057, 0.6056, 0.7733], ["Y", 0.3102, 0.6107, 0.7308], ["Y", 0.3871, 0.1205, 0.8305], ["O", 0.5442, 0.6796, 0.7341], ["Y", 0.4038, 0.7726, 0.8751], ["O", 0.0608, 0.0392, 0.7771], ["O", 0.6216, 0.8429, 0.6661], ["O", 0.9923, 0.9978, 0.9572], ["Y", 0.9782, 0.79, 0.9251], ["O", 0.5192, 0.4879, 0.9605], ["O", 0.0777, 0.5588, 0.7664], ["O", 0.0411, 0.5259, 0.6638], ["O", 0.6597, 0.4961, 0.709], ["O", 0.0102, 0.2913, 0.7945], ["Y", 0.8867, 0.8228, 0.7615], ["Y", 0.6749, 0.4035, 0.7515], ["Y", 0.6633, 0.9324, 0.74], ["Y", 0.5444, 0.4824, 0.8135], ["O", 0.3831, 0.9873, 0.8692], ["O", 0.1394, 0.7646, 0.959], ["Y", 0.6604, 0.141, 0.6904], ["Be", 0.3045, 0.9715, 0.6745], ["O", 0.0832, 0.7729, 0.8757], ["Y", 0.6999, 0.7758, 0.869], ["O", 0.1629, 0.683, 0.7129]]}, "definitions": "The barrier for holes is the channel's valence edge less the insulator's, and that for electrons is the insulator's conduction edge less the channel's. By our own rule, the glass's valence edge passes over one filled level for every 20 anions, which in oxides usually puts it 0.2 to 0.7 eV under the highest, and with nitrogen can put it further. Its conduction edge passes over up to as many empty levels that are spread over fewer than ten atoms.", "run_times": ["r²SCAN and HSE06 on the channel's crystal (4 atoms): 11 s on 16 vCPUs (Intel Xeon).", "melt, quench and vibrations of the glass with PET-MAD, 6 runs (115 atoms): 3,031 to 3,134 s each on 4 vCPUs (AMD EPYC).", "r²SCAN relaxation of the glass in the DFT code, 6 runs (115 atoms): 94 to 575 s each on 16 vCPUs (AMD EPYC, Intel Xeon).", "levels of the glass in the DFT code, once with HSE06 and twice with dielectric-dependent PBE0, 6 runs (115 atoms): 187 to 398 s each on 16 vCPUs (AMD EPYC, Intel Xeon).", "melt and quench of the insulator on the channel with PET-MAD, 10 runs (292 atoms): 877 to 1,833 s each on 16 vCPUs (AMD EPYC, Intel Xeon).", "r²SCAN relaxation of the stack in the DFT code, 10 runs (382 atoms): 341 to 875 s each on 16 vCPUs (AMD EPYC, Intel Xeon)."]}